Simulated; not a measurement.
{"material": "amorphous SiO₂/largely crystalline HfO₂ with an oxide layer of 75% Mo and 25% Dy", "family": "dipole layers between amorphous silica and largely crystalline hafnia", "design": {"dopant": "Mo", "codopant": "Dy", "share": 25}, "added_cations_1e14_per_cm2": {"Dy": 1.81, "Mo": 5.44}, "method": "Learned potentials made this structure. NEP89 quenched the two films, and PET-MAD relaxed them, and then, with every mass set to 25 u, melted the middle of the stack at 5000 K, held it at 3200 K for 4.5 ps, cooled it to 1400 K in 9 ps and then to 100 K, and relaxed it. r²SCAN in our DFT code at 500 eV (PAW, Γ point, dipole correction) then relaxed it for up to 12 steps, towards 0.12 eV/Å. Atoms tagged 0 stayed where the potentials put them, and those tagged 2 moved as one body. The undoped stacks' and crystalline oxides' values were calculated beforehand in our DFT code, with the same PAW files. A threshold shift is the vacuum step of a blank, which is the same stack with a layer of HfO₂, less this stack's. The learned potential is poor for open 4f shells, so it melted Y in place of Dy, and only the DFT relaxation tells the two apart. There Dy is trivalent, with its 4f electrons held in the core, so their levels are left out of the gap.", "check_against_measurements": "This method missed its check: for six elements, differences between mean shifts were 0.32 V off, where 0.25 was allowed and predicting no change gives 0.44. That supports a large change's direction, and not its size. The other quantities are unchecked. Measured with Dy alone, in other stacks: about −0.25 V from a 1 nm cap, of which an unknown share reached the interface (Van Elshocht et al., Journal of Vacuum Science and Technology B 27, 209, 2009). No measured shift was compared for Mo.", "limits": "There is no silicon channel, gate metal or fixed charge, and the layer was put at the interface by hand. The potentials have no explicit long-range electrostatics. PET-MAD's energies favour large dipoles more than r²SCAN's do, so it probably exaggerates differences between layers. The slab's free faces can set its gap. The melt's height is fixed by an assumed volume for each oxide, which the added thickness mostly repeats.", "note": "This is one small glass. Its step scatters from glass to glass by 0.6 to 1.2 V, depending on the layer, so only the mean of many is a prediction. A state's shares are as our DFT code divides it among the atoms, and another division would give other shares.", "caution": "Some of these results are doubtful; see the notes after them.", "zero_of_the_shifts": "The blank only adds HfO₂ to HfO₂, which should shift nothing, yet its vacuum step lies 0.26 ± 0.05 V from that of the stack with no layer, for an unknown cause. So the zero of these shifts is unsure by about that much, and those from the blank were mostly more negative than the measured ones. This layer's mean shift is negative from the blank and positive from the stack with no layer, so the calculation doesn't show which way it moves a threshold.", "threshold_shift_of_all_cells_V": {"mean": -0.153, "standard_error": 0.077, "cells": 123, "mean_from_the_stack_with_no_layer": 0.105}, "r2SCAN": {"vacuum_step_hafnia_less_silica_eV": -2.236, "slab_gap_eV": 1.893, "highest_filled_state_shares": {"O": 0.95, "Si": 0.0, "Hf": 0.03, "Mo": 0.01, "Dy": 0.01}, "lowest_empty_state_shares": {"O": 0.37, "Si": 0.0, "Hf": 0.04, "Mo": 0.59, "Dy": 0.0}, "threshold_shift_V": 0.885, "largest_force_left_eV_per_angstrom": 0.092, "dopants": {"Dy": {"effective_coordination_number": 5.46, "oxygen_bond_angstrom": 2.281, "share_of_its_oxygens_on_Si": 0.0, "share_of_its_oxygens_on_Hf": 0.58}, "Mo": {"effective_coordination_number": 4.23, "oxygen_bond_angstrom": 1.792, "share_of_its_oxygens_on_Si": 0.08, "share_of_its_oxygens_on_Hf": 0.44}}, "Si_O_Si_bridges": 47, "oxygens_on_one_Si": 2, "O_O_bonds": 0}, "structure_from_the_learned_potentials": {"cell_angstrom": [10.5, 10.5, 30.0], "elements": "O O O O Si O O Si O Si O Si O O O O O Si Si O O Si Si Si O Si O O O Si O O O Si Si O O O Si O Si O O Si O Si O O Si O O O O O Si O O O O O O Si O Si Si O O O Si O O Si O O Hf O O O O O Hf O Hf Hf O O O Hf Hf O Hf Hf O O Hf Hf O O O O O O O O O Hf O O Hf Hf O O O O O O O Hf O O O Hf Hf Hf O Hf Hf O O O Hf O O O Hf O O O Hf O Hf O Hf O O O O O O O O O Mo Mo O O O O O O O O Mo Mo O O Mo Dy Dy O Mo O O", "tags": "11101010110011101010101001111111010100000111000000000001100111001111000111221212221211212222211111112212122121221211212111211122221221122111212211111111111111111111111111111", "positions_angstrom": [[2.595, 5.999, 11.328], [7.727, 8.209, 9.575], [9.77, 2.281, 11.888], [5.884, 2.443, 5.362], [0.675, 1.699, 11.34], [0.564, 1.267, 5.277], [7.074, 1.938, 11.85], [8.22, 1.629, 8.162], [8.834, 5.94, 9.116], [3.727, 5.444, 10.315], [4.979, 0.571, 7.128], [3.121, 4.092, 7.545], [6.553, 8.075, 11.934], [0.466, 9.345, 9.603], [0.77, 7.889, 11.769], [8.508, 2.124, 5.123], [9.036, 9.295, 11.522], [9.2, 8.319, 5.74], [1.486, 8.329, 8.849], [8.0, 7.351, 5.134], [5.733, 0.639, 9.917], [5.835, 0.018, 8.381], [7.963, 8.116, 11.181], [1.862, 1.843, 8.64], [3.276, 1.653, 5.494], [4.372, 7.86, 8.889], [8.456, 1.964, 9.677], [3.163, 4.984, 8.876], [0.086, 5.267, 11.102], [1.123, 6.507, 10.965], [8.168, 4.177, 11.018], [1.08, 6.861, 9.382], [7.012, 6.582, 7.411], [9.031, 5.477, 10.663], [3.934, 6.487, 6.032], [3.013, 8.631, 9.339], [9.583, 1.3, 7.359], [5.411, 6.386, 5.338], [4.66, 1.943, 6.312], [0.157, 7.94, 5.09], [6.974, 6.236, 5.809], [0.784, 0.146, 11.839], [3.185, 1.996, 9.585], [8.36, 2.586, 11.151], [1.915, 0.639, 7.548], [9.534, 1.0, 5.756], [1.792, 3.168, 7.677], [2.84, 7.321, 5.173], [8.152, 7.243, 8.371], [7.395, 0.229, 7.974], [2.162, 9.77, 5.287], [4.149, 7.168, 7.474], [7.429, 4.682, 5.491], [3.195, 5.057, 6.257], [1.643, 8.293, 5.67], [4.206, 4.062, 11.005], [4.744, 6.688, 9.98], [9.048, 9.944, 5.489], [7.467, 2.858, 7.404], [8.574, 6.696, 11.6], [1.89, 1.534, 15.715], [5.804, 0.971, 11.534], [4.41, 3.12, 7.401], [1.981, 0.748, 5.903], [3.425, 2.625, 11.085], [0.655, 1.732, 9.702], [5.486, 8.969, 8.598], [1.956, 2.59, 11.803], [7.337, 3.072, 5.796], [9.196, 7.953, 7.343], [1.437, 8.235, 7.267], [0.146, 9.297, 11.214], [4.415, 1.691, 11.907], [0.561, 8.776, 21.241], [2.286, 0.6, 24.482], [0.534, 6.999, 24.906], [0.056, 2.117, 17.668], [2.289, 9.847, 22.897], [10.042, 9.464, 19.027], [5.787, 9.854, 22.894], [9.285, 0.601, 24.48], [5.786, 7.327, 23.095], [9.377, 10.199, 20.786], [5.786, 0.604, 24.478], [5.998, 4.201, 15.795], [4.086, 0.1, 17.558], [5.786, 2.077, 23.088], [4.016, 7.49, 19.447], [7.537, 8.441, 23.378], [7.537, 4.559, 24.851], [5.786, 5.854, 24.483], [0.538, 3.186, 23.38], [4.037, 4.558, 24.854], [0.492, 3.605, 21.315], [7.364, 7.419, 19.599], [3.858, 2.307, 19.343], [5.787, 6.169, 19.001], [7.668, 8.741, 21.139], [8.946, 7.296, 15.111], [0.643, 6.145, 21.063], [0.536, 4.556, 24.851], [9.287, 7.322, 23.085], [4.012, 0.781, 20.784], [7.539, 7.001, 24.905], [9.06, 1.509, 19.67], [7.537, 3.191, 23.377], [2.286, 7.32, 23.092], [5.722, 3.366, 19.355], [4.035, 8.439, 23.382], [9.424, 5.137, 20.825], [7.537, 9.809, 24.853], [0.535, 9.806, 24.848], [7.528, 3.36, 21.096], [2.286, 2.07, 23.09], [7.68, 7.928, 17.56], [3.973, 8.735, 21.223], [4.034, 6.999, 24.91], [5.716, 4.83, 20.745], [9.287, 2.073, 23.09], [7.446, 5.897, 21.002], [4.011, 3.482, 21.192], [2.315, 4.969, 20.808], [4.036, 3.19, 23.38], [0.662, 7.598, 19.475], [2.318, 6.34, 19.207], [2.254, 10.164, 20.756], [2.286, 5.85, 24.483], [5.786, 4.605, 22.896], [4.036, 1.75, 24.906], [4.038, 9.808, 24.855], [0.523, 2.378, 19.651], [7.535, 1.751, 24.903], [9.284, 9.85, 22.895], [9.277, 6.802, 19.561], [5.676, 10.087, 20.805], [9.287, 4.599, 22.894], [0.536, 1.748, 24.909], [4.108, 6.053, 20.959], [9.754, 3.958, 17.089], [2.082, 1.049, 19.116], [9.286, 5.852, 24.477], [2.233, 3.553, 19.393], [0.537, 8.436, 23.377], [2.288, 4.598, 22.898], [6.058, 7.402, 14.601], [0.24, 7.365, 17.378], [3.74, 2.934, 17.357], [3.966, 8.087, 12.874], [2.361, 8.875, 19.179], [8.29, 5.282, 16.982], [5.739, 8.723, 19.389], [7.69, 2.645, 17.876], [2.503, 3.153, 16.034], [7.098, 2.841, 16.098], [4.855, 9.645, 14.998], [0.547, 0.843, 21.095], [1.099, 4.333, 16.371], [3.298, 3.715, 14.662], [2.205, 9.214, 16.08], [4.401, 7.699, 17.261], [8.747, 3.036, 15.431], [5.98, 0.963, 19.151], [5.476, 8.587, 13.374], [3.911, 9.288, 16.464], [5.883, 10.315, 12.651], [6.395, 1.426, 15.535], [7.286, 2.093, 19.706], [6.414, 6.266, 16.524], [0.896, 0.134, 17.268], [9.823, 4.123, 19.136], [9.28, 8.05, 16.589], [9.655, 9.728, 16.195], [7.385, 0.742, 21.118]]}, "structure_after_r2SCAN": {"cell_angstrom": [10.5, 10.5, 30.0], "elements": "O O O O Si O O Si O Si O Si O O O O O Si Si O O Si Si Si O Si O O O Si O O O Si Si O O O Si O Si O O Si O Si O O Si O O O O O Si O O O O O O Si O Si Si O O O Si O O Si O O Hf O O O O O Hf O Hf Hf O O O Hf Hf O Hf Hf O O Hf Hf O O O O O O O O O Hf O O Hf Hf O O O O O O O Hf O O O Hf Hf Hf O Hf Hf O O O Hf O O O Hf O O O Hf O Hf O Hf O O O O O O O O O Mo Mo O O O O O O O O Mo Mo O O Mo Dy Dy O Mo O O", "tags": "11101010110011101010101001111111010100000111000000000001100111001111000111221212221211212222211111112212122121221211212111211122221221122111212211111111111111111111111111111", "positions_angstrom": [[2.611, 6.021, 11.338], [7.712, 8.218, 9.562], [9.751, 2.299, 11.882], [5.884, 2.443, 5.362], [0.656, 1.712, 11.332], [0.564, 1.267, 5.277], [7.016, 2.134, 11.797], [8.22, 1.629, 8.162], [8.874, 5.978, 9.123], [3.724, 5.447, 10.313], [4.979, 0.571, 7.128], [3.121, 4.092, 7.545], [6.495, 8.121, 11.879], [0.458, 9.356, 9.595], [0.762, 7.924, 11.774], [8.508, 2.124, 5.123], [9.016, 9.325, 11.499], [9.2, 8.319, 5.74], [1.484, 8.341, 8.846], [8.0, 7.351, 5.134], [5.731, 0.722, 9.877], [5.835, 0.018, 8.381], [7.936, 8.155, 11.168], [1.862, 1.843, 8.64], [3.276, 1.653, 5.494], [4.364, 7.862, 8.889], [8.457, 1.974, 9.677], [3.147, 4.977, 8.884], [0.093, 5.321, 11.143], [1.144, 6.544, 10.981], [8.197, 4.236, 10.988], [1.093, 6.875, 9.396], [7.012, 6.582, 7.411], [9.055, 5.538, 10.672], [3.934, 6.487, 6.032], [3.009, 8.641, 9.337], [9.583, 1.3, 7.359], [5.411, 6.386, 5.338], [4.66, 1.943, 6.312], [0.157, 7.94, 5.09], [6.974, 6.236, 5.809], [0.769, 0.164, 11.838], [3.175, 1.995, 9.593], [8.366, 2.654, 11.12], [1.915, 0.639, 7.548], [9.534, 1.0, 5.756], [1.792, 3.168, 7.677], [2.84, 7.321, 5.173], [8.152, 7.243, 8.371], [7.395, 0.229, 7.974], [2.162, 9.77, 5.287], [4.149, 7.168, 7.474], [7.429, 4.682, 5.491], [3.195, 5.057, 6.257], [1.643, 8.293, 5.67], [4.193, 4.061, 11.011], [4.745, 6.681, 9.969], [9.048, 9.944, 5.489], [7.467, 2.858, 7.404], [8.541, 6.738, 11.607], [1.513, 2.337, 15.428], [5.817, 1.108, 11.463], [4.41, 3.12, 7.401], [1.981, 0.748, 5.903], [3.398, 2.635, 11.086], [0.648, 1.744, 9.698], [5.475, 8.982, 8.636], [1.933, 2.606, 11.806], [7.337, 3.072, 5.796], [9.196, 7.953, 7.343], [1.437, 8.235, 7.267], [0.128, 9.32, 11.203], [4.386, 1.687, 11.906], [0.132, 9.765, 20.926], [1.857, 1.622, 24.157], [0.104, 8.02, 24.581], [-0.338, 2.958, 17.367], [1.86, 10.868, 22.573], [9.548, 10.423, 18.748], [5.358, 10.876, 22.569], [8.856, 1.623, 24.155], [5.357, 8.349, 22.77], [8.937, 11.212, 20.474], [5.357, 1.625, 24.154], [5.625, 4.829, 15.496], [3.654, 0.86, 16.971], [5.357, 3.099, 22.764], [3.558, 8.468, 19.089], [7.108, 9.462, 23.053], [7.108, 5.58, 24.526], [5.357, 6.875, 24.158], [0.108, 4.208, 23.055], [3.608, 5.579, 24.53], [0.058, 4.587, 20.985], [6.946, 8.422, 19.264], [3.473, 3.281, 19.072], [5.379, 7.135, 18.708], [7.229, 9.758, 20.804], [8.672, 8.294, 14.723], [0.18, 7.112, 20.744], [0.107, 5.578, 24.526], [8.858, 8.344, 22.76], [3.558, 1.773, 20.542], [7.11, 8.022, 24.58], [8.631, 2.536, 19.426], [7.108, 4.212, 23.052], [1.857, 8.341, 22.767], [5.368, 4.395, 19.005], [3.606, 9.46, 23.057], [8.976, 6.072, 20.464], [7.107, 10.83, 24.528], [0.106, 10.828, 24.524], [7.124, 4.377, 20.768], [1.857, 3.091, 22.766], [7.241, 8.733, 17.19], [3.522, 9.727, 20.881], [3.605, 8.021, 24.585], [5.305, 5.842, 20.431], [8.858, 3.094, 22.766], [7.018, 6.92, 20.696], [3.619, 4.484, 20.869], [1.87, 5.961, 20.482], [3.606, 4.211, 23.055], [0.191, 8.561, 19.173], [1.856, 7.325, 18.904], [1.823, 11.142, 20.43], [1.857, 6.871, 24.159], [5.356, 5.627, 22.571], [3.606, 2.771, 24.581], [3.608, 10.829, 24.53], [0.131, 3.337, 19.311], [7.106, 2.772, 24.579], [8.855, 10.872, 22.57], [8.831, 7.724, 19.216], [5.213, 11.062, 20.468], [8.858, 5.621, 22.569], [0.107, 2.769, 24.584], [3.674, 7.047, 20.615], [9.378, 4.774, 16.711], [1.728, 2.014, 18.8], [8.857, 6.874, 24.152], [1.826, 4.531, 19.087], [0.108, 9.457, 23.052], [1.859, 5.62, 22.574], [5.635, 7.778, 14.494], [-0.194, 8.365, 17.082], [3.34, 3.821, 17.072], [3.818, 8.445, 12.393], [1.879, 9.868, 18.818], [7.914, 6.074, 16.636], [5.291, 9.702, 19.041], [7.248, 3.375, 17.544], [2.125, 3.961, 15.712], [6.739, 3.488, 15.734], [4.406, 10.077, 14.502], [0.14, 1.825, 20.762], [0.726, 5.151, 15.996], [2.94, 4.471, 14.335], [1.714, 9.974, 15.647], [3.873, 8.48, 16.965], [8.391, 3.779, 15.107], [5.424, 1.99, 18.887], [5.284, 8.836, 13.1], [3.434, 9.978, 15.982], [6.075, 10.443, 12.544], [6.076, 2.075, 15.111], [6.84, 3.073, 19.393], [5.961, 6.854, 16.419], [0.591, 0.944, 16.983], [9.426, 5.056, 18.765], [8.848, 9.003, 16.242], [9.216, 10.704, 15.964], [6.911, 1.749, 20.779]]}, "notes_on_the_results": {"known_limit": "Where our DFT code holds a lanthanide's 4f shell in the core, it uses pslibrary's PAW files with an added f projector. That projector was set by agreement with VASP, so a repeat in VASP isn't wholly independent. "}, "run_times": ["melt and quench of 2 cells with the learned potential PET-MAD, 64 runs (173 atoms): 3,286 to 8,444 s each on 4 vCPUs (AMD EPYC, Intel Xeon).", "r²SCAN relaxation in our DFT code, 126 runs (173 atoms): 131 to 970 s each on 16 vCPUs (AMD EPYC, Intel Xeon).", "HSE06 single point in our DFT code, 4 runs (173 atoms): 811 to 1,374 s each on 16 vCPUs (AMD EPYC, Intel Xeon)."]}